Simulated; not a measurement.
{"what": "Modifying a surface, as before an etch: added S, on bare ZrN(100)", "coverage": "16 S atoms in the cell, which is 19.1 per nm², or 2 for each (1×1) cell of the unreconstructed face", "series": "The coverage changes, through 1, 2, 4, 6, 8, 12 and 16 in the cell.", "method": "Plane-wave PAW DFT in our DFT code, with a smooth cutoff centred on 570 eV, a shifted 4×4 mesh, a dipole correction, and Gaussian smearing of 0.2 eV, extrapolated to zero. Slabs and gases were relaxed in r²SCAN+rVV10. RPBE and rev-vdW-DF2 are single points on the r²SCAN+rVV10 structures and lattice, and of those only rev-vdW-DF2 has dispersion. The cell keeps the untreated lattice, so a modified layer can be strained. Energies have no zero-point, thermal or spin–orbit terms, and none is a barrier. Each slab's energy had a search for lower electronic states, spin-polarised ones included. Each gas is the lowest of a few shapes, in each functional's own lowest spin, which needn't be the measured ground state.", "starting_surface": "Zr₃₂N₃₂, over 83.8 Å². The slab was cut from the bulk crystal, with 4 atomic layers. The lowest 2 are held at the bulk's places.", "search": "Basin hopping with short anneals, on the learned potentials PET-MAD-XS and PET-MAD-S (1.6), which have no spin, tried 20,289 structures, with the added atoms on the surface, in its bonds and beneath it. From the lowest, 200 more were tried on another learned potential. The lowest structures on like materials and with other added elements were also tried here, first on a learned potential. The surface's own atoms could move, but none was added or lost. A structure didn't count if a molecule had come off, if two like added atoms had bonded, if one lay among the held atoms, or if it stood over 6 Å above the starting top. DFT calculated 18 of them and relaxed 4, with PET-MAD-S choosing the optimiser's steps. DFT ranked them without spin, apart from the few that had a search for lower states, and then tried 14 of the others again with spin. The lowest in this cell needn't be the real surface's form, nor one that it can reach.", "known_errors": "This surface's values haven't been checked against measurements. On elemental metals, r²SCAN+rVV10 overbound 14 measured adatoms by a mean 12% of their bonds (0.41 eV), and RPBE erred by 5%. Against nine measured enthalpies of reactions among main-group gases, the bare electronic energies were off by a mean 2% (0.16 eV) in r²SCAN+rVV10, 8% in RPBE, 5% in rev-vdW-DF2 and 2% in HSE06. Against four of tungsten's fluorides, which also lack spin–orbit coupling, r²SCAN+rVV10 overbound by a mean 7% (0.9 eV). Removal energies haven't been checked against measurements, and aren't etch rates. They can jump by several eV between coverages, with how well the hole heals. Of about 1,600 whose remaining atoms another calculation also reached, a fifth were over 10% lower with the rest in its lowest known form. RPBE's removal energies can be far below the others'. In one test each on Si, TiN and HfO₂, relaxing the slabs in RPBE at its own volume raised them by 1, 5 and 19% (up to 0.65 eV), which closed under a fifth of that difference. A second search, twice as hard and from another seed, ended over 0.05 eV a cell above or below the first in 3 of 78 plain overlayers, and in 33 of 76 rebuilt layers. Those 33 differed by a median 3% of the mean reaction energy (0.04 eV), and four by over 10%. On the same structures and one k-point, VASP differed from our DFT code by a mean 0.7% in both 173 reaction energies (0.01 eV) and 100 removal energies (0.03 eV). Lower structures can still have been missed. A rebuilt layer's shift of levels depends on the structure that its search ended in, which all the methods share. In 76 such layers a second search moved it by a mean 22% (0.24 eV) in r²SCAN+rVV10, and by up to 2 eV, with a change of sign. It moved 78 plain overlayers' shifts by a mean 4%, and seven of those by 0.05 to 0.5 eV.", "doubts": ["Some of these results are doubtful; see the notes after them."], "lowest_structure_in_r²SCAN+rVV10": "Back bonds broken in the cell: 45. Added atoms that lie beneath a neighbour: 10. Atoms other than H, N, O, S and halogens that lie over 1.2 Å from the starting places that they best match: 11 Zr (up to 5.2 Å; 6 lifted by over 1.5 Å, and at most 4.7). With so many moved, another matching of the atoms could give far fewer broken and new bonds. New bonds among the surface's own atoms: 7 Zr–N.", "reaction_energies_eV (negative is downhill)": [{"reaction": "1/2 S₂(g) → S(surface)", "mean_from_the_starting_surface": {"r²SCAN+rVV10": -1.5, "RPBE": -0.93, "rev-vdW-DF2": -1.26}, "methods_on_its_sign": "they agree", "mean_from_12_to_16_in_the_cell": {"r²SCAN+rVV10": -0.49, "RPBE": 0.0, "rev-vdW-DF2": -0.31}}, {"reaction": "S(g) → S(surface)", "mean_from_the_starting_surface": {"r²SCAN+rVV10": -3.93, "RPBE": -3.27, "rev-vdW-DF2": -3.72}, "methods_on_its_sign": "they agree"}, {"reaction": "H₂S(g) → S(surface) + H₂(g)", "mean_from_the_starting_surface": {"r²SCAN+rVV10": -0.68, "RPBE": -0.16, "rev-vdW-DF2": -0.49}, "methods_on_its_sign": "they agree"}], "taking_off_an_atom": {"about": "The energy to take one atom of the surface into the gas, alone or with ligands from within 5 Å. PET-MAD-S ranked up to 12 unlike atoms that have enough within that reach, mostly with only their own and the nearest others, and DFT relaxed what the easiest of those left behind. That had no further search, so each value is an upper bound on its reaction's energy in this cell. A lone atom was taken from a modified site. Bonds and moves are net changes, since a like atom can drop into the hole. Only these products were tried.", "from_this_surface": [{"leaves_as": "Zr(g)", "its_unpaired_electrons_in_r²SCAN+rVV10": 4, "energy_eV": {"r²SCAN+rVV10": 11.59, "RPBE": 10.33, "rev-vdW-DF2": 11.52}, "methods_on_the_sign": "they agree", "bonds_cut": {"Zr–S": 5, "Zr–N": 1}, "net_bonds_gained_by_the_rest": {"Zr–S": 1, "S–S": 1, "Zr–N": -1}, "atoms_tried": 6, "largest_move_of_the_rest_Å": 1.39, "doubts": ["Some of these results are doubtful; see the notes after them."], "notes_on_the_results": {"doubts": ["In r²SCAN+rVV10 the program warned of: density in vacuum.", "In rev-vdW-DF2 the program warned of: density in vacuum."]}}], "from_the_starting_surface": [{"leaves_as": "Zr(g)", "its_unpaired_electrons_in_r²SCAN+rVV10": 4, "energy_eV": {"r²SCAN+rVV10": 8.88, "RPBE": 8.31, "rev-vdW-DF2": 9.48}, "methods_on_the_sign": "they agree", "bonds_cut": {"Zr–N": 5}, "atoms_tried": 1, "largest_move_of_the_rest_Å": 0.18}]}, "the_modified_layer": {"about": "All in r²SCAN+rVV10, as means over each group. For the surface's own atoms, two numbers are the values before and after the modification. Bonds are judged by distance. A back bond joins two of the starting surface's atoms, other than H and terminal groups, and counts as broken once it's 25% longer or another atom has gone into it. ICOHP (more negative for a stronger covalent bond, and not a bond energy) and the bond order ICOBI come from our DFT code's own, still provisional projection, and compare only between bonds of the same elements. Bader's charges are left out where their basins are in doubt. Löwdin's depend on the projection, and show only trends.", "added_atoms": [{"atoms": "4 S, bonded to 4 Zr, with at least one of those over 0.6 Å above it", "height_over_those_Å": 0.27, "Bader_charge_e": -1.17, "Löwdin_charge_e": -0.47, "S–Zr": {"length_Å": 2.685, "range_Å": [2.49, 2.83], "ICOHP_eV": -2.8, "ICOBI": 0.5}}, {"atoms": "3 S, bonded to 3 Zr", "height_over_those_Å": 0.8, "Bader_charge_e": -1.11, "Löwdin_charge_e": -0.47, "S–Zr": {"length_Å": 2.6, "range_Å": [2.5, 2.71], "ICOHP_eV": -3.47, "ICOBI": 0.66}}, {"atoms": "3 S, bonded to 2 Zr", "height_over_those_Å": 1.46, "Bader_charge_e": -0.99, "Löwdin_charge_e": -0.38, "S–Zr": {"length_Å": 2.44, "range_Å": [2.38, 2.52], "ICOHP_eV": -4.85, "ICOBI": 1.03}}, {"atoms": "2 S, bonded to 3 Zr, with at least one of those over 0.6 Å above it", "height_over_those_Å": -0.06, "Bader_charge_e": -1.15, "Löwdin_charge_e": -0.47, "S–Zr": {"length_Å": 2.623, "range_Å": [2.49, 2.83], "ICOHP_eV": -3.18, "ICOBI": 0.57}}, {"atoms": "1 S, bonded to 2 N, with at least one of those over 0.6 Å above it", "height_over_those_Å": 0.36, "Bader_charge_e": 1.04, "Löwdin_charge_e": 0.84, "S–N": {"length_Å": 1.629, "range_Å": [1.6, 1.66], "ICOHP_eV": -9.91, "ICOBI": 0.96}}, {"atoms": "1 S, bonded to 2 N and 1 Zr, with at least one of those over 0.6 Å above it", "height_over_those_Å": -0.58, "Bader_charge_e": 0.92, "Löwdin_charge_e": 0.79, "S–N": {"length_Å": 1.651, "ICOHP_eV": -9.52, "ICOBI": 0.95}, "S–Zr": {"length_Å": 2.817, "ICOHP_eV": -1.83, "ICOBI": 0.26}}, {"atoms": "1 S, bonded to 1 N and 1 Zr, with at least one of those over 0.6 Å above it", "height_over_those_Å": 0.22, "Bader_charge_e": -0.17, "Löwdin_charge_e": 0.04, "S–Zr": {"length_Å": 2.782, "ICOHP_eV": -2.25, "ICOBI": 0.41}, "S–N": {"length_Å": 1.703, "ICOHP_eV": -8.03, "ICOBI": 0.84}}, {"atoms": "1 S, bonded to 5 Zr, with at least one of those over 0.6 Å above it", "height_over_those_Å": 0.37, "Bader_charge_e": -1.23, "Löwdin_charge_e": -0.52, "S–Zr": {"length_Å": 2.802, "range_Å": [2.64, 2.94], "ICOHP_eV": -2.17, "ICOBI": 0.37}}], "lowest_and_highest_added_atom_over_the_starting_top_Å": [-2.05, 5.81], "mean_distance_to_the_nearest_like_added_atom_Å": {"S": 3.08}, "the_surface's_atoms": [{"atoms": "4 N, bonded to 1 S of the added atoms", "rise_Å": -0.47, "Bader_charge_e": [-1.94, -1.61], "change_of_Löwdin_charge_e": 0.06, "back_bonds_an_atom": {"before": 5.2, "kept": 2.2, "broken": 3.0, "new": {"Zr": 0.5}}, "kept_back_bonds": {"to": "Zr", "length_Å": [2.31, 2.247], "ICOHP_eV": [-3.24, -3.82], "ICOBI": [0.472, 0.564]}}, {"atoms": "1 lifted N, bonded to 1 S of the added atoms", "rise_Å": 2.2, "Bader_charge_e": [-1.93, -1.57], "change_of_Löwdin_charge_e": 0.07, "back_bonds_an_atom": {"before": 5.0, "kept": 3.0, "broken": 2.0}, "kept_back_bonds": {"to": "Zr", "length_Å": [2.309, 2.292], "ICOHP_eV": [-3.39, -3.38], "ICOBI": [0.516, 0.538]}}, {"atoms": "4 Zr, bonded to 1 S of the added atoms", "rise_Å": 0.72, "Bader_charge_e": [1.91, 2.33], "change_of_Löwdin_charge_e": 0.38, "back_bonds_an_atom": {"before": 6.0, "kept": 4.0, "broken": 2.0, "new": {"N": 0.8}}, "kept_back_bonds": {"to": "N", "length_Å": [2.298, 2.235], "ICOHP_eV": [-3.16, -4.09], "ICOBI": [0.43, 0.611]}}, {"atoms": "1 Zr, bonded to 2 S of the added atoms", "rise_Å": 1.12, "Bader_charge_e": [1.91, 2.39], "change_of_Löwdin_charge_e": 0.43, "back_bonds_an_atom": {"before": 6.0, "kept": 3.0, "broken": 3.0, "new": {"N": 1.0}}, "kept_back_bonds": {"to": "N", "length_Å": [2.305, 2.145], "ICOHP_eV": [-3.13, -5.08], "ICOBI": [0.432, 0.776]}}, {"atoms": "2 Zr, bonded to 3 S of the added atoms", "rise_Å": 0.87, "Bader_charge_e": [1.99, 2.27], "change_of_Löwdin_charge_e": 0.14, "back_bonds_an_atom": {"before": 5.0, "kept": 2.5, "broken": 2.5, "new": {"N": 0.5}}, "kept_back_bonds": {"to": "N", "length_Å": [2.293, 2.182], "ICOHP_eV": [-3.58, -4.44], "ICOBI": [0.555, 0.688]}}, {"atoms": "1 Zr, bonded to 4 S of the added atoms", "rise_Å": 1.31, "Bader_charge_e": [1.99, 2.24], "change_of_Löwdin_charge_e": 0.11, "back_bonds_an_atom": {"before": 5.0, "kept": 3.0, "broken": 2.0}, "kept_back_bonds": {"to": "N", "length_Å": [2.293, 2.344], "ICOHP_eV": [-3.58, -3.51], "ICOBI": [0.555, 0.581]}}, {"atoms": "3 lifted Zr, bonded to 4 S of the added atoms", "rise_Å": 3.99, "Bader_charge_e": [1.96, 2.22], "change_of_Löwdin_charge_e": 0.16, "back_bonds_an_atom": {"before": 5.3, "kept": 0.7, "broken": 4.7, "new": {"N": 0.7}}, "kept_back_bonds": {"to": "N", "length_Å": [2.318, 2.095], "ICOHP_eV": [-3.28, -5.37], "ICOBI": [0.495, 0.878]}}, {"atoms": "2 lifted Zr, bonded to 5 S of the added atoms", "rise_Å": 3.73, "Bader_charge_e": [2.0, 2.19], "change_of_Löwdin_charge_e": 0.06, "back_bonds_an_atom": {"before": 5.0, "kept": 1.0, "broken": 4.0}, "kept_back_bonds": {"to": "N", "length_Å": [2.292, 2.353], "ICOHP_eV": [-3.59, -2.79], "ICOBI": [0.556, 0.461]}}, {"atoms": "1 lifted Zr, bonded to 6 S of the added atoms", "rise_Å": 4.68, "Bader_charge_e": [1.99, 2.18], "change_of_Löwdin_charge_e": 0.04, "back_bonds_an_atom": {"before": 5.0, "kept": 0.0, "broken": 5.0}}], "broken_back_bonds_in_the_cell": 45}, "levels_eV": {"work_function_before_and_after": {"r²SCAN+rVV10": [2.29, 6.22], "RPBE": [2.13, 5.91], "rev-vdW-DF2": [2.72, 6.17]}, "its_change": {"r²SCAN+rVV10": 3.94, "RPBE": 3.78, "rev-vdW-DF2": 3.44}}, "other_structures": {"others_that_r²SCAN+rVV10_relaxed_to_within_0.01_to_0.2_eV_a_cell": 1, "some_with_other_sites_or_bonds (which needn't be the next lowest)": [{"r²SCAN+rVV10_energy_above_this_one_eV_a_cell": 1.14, "added_atoms": "4 S bonded to 1 N and 1 Zr, with at least one of those over 0.6 Å above it; 4 S bonded to 2 Zr; 4 S bonded to 3 Zr; 4 S bonded to 5 Zr, with at least one of those over 0.6 Å above it. Broken bonds of the surface's own: 40. New ones: 8."}]}, "structure": {"about": "Relaxed in r²SCAN+rVV10, in Cartesian Å, and without its 16 deepest atoms.", "cell": [[9.154, 0.0, 0.0], [0.0, 9.154, 0.0], [0.0, 0.0, 26.0]], "added": ["S 4.87 0.41 14.73", "S 2.19 2.80 14.64", "S 4.61 5.47 14.40", "S 0.12 0.16 13.90", "S 7.06 7.18 13.00", "S 7.16 3.13 12.78", "S 2.45 7.37 12.55", "S 0.63 5.13 11.62", "S 4.57 0.76 11.61", "S 1.57 1.68 11.35", "S 7.10 8.50 10.25", "S 5.18 6.45 10.14", "S 8.09 5.11 9.59", "S 0.95 7.85 9.34", "S 5.90 2.54 9.23", "S 2.80 7.81 6.87"], "others": ["Zr 2.73 0.74 13.45", "Zr 2.62 4.71 13.21", "Zr 6.73 0.62 13.17", "Zr 5.68 5.09 12.32", "Zr 0.02 7.88 11.83", "N 3.80 4.39 11.60", "N 7.84 0.55 11.12", "Zr 8.51 2.54 10.56", "Zr 3.44 2.81 10.13", "Zr 2.73 6.03 10.08", "Zr 4.81 8.97 9.15", "N 2.62 4.34 8.94", "N 7.02 8.62 8.65", "N 3.35 1.28 8.62", "N 9.09 2.10 8.61", "N 7.16 5.28 8.18", "N 3.73 7.30 8.15", "Zr 1.37 0.94 7.70", "Zr 7.93 3.41 7.50", "Zr 5.40 6.04 7.46", "Zr 8.77 6.65 7.27", "Zr 4.51 2.18 6.94", "Zr 2.22 4.45 6.91", "Zr 7.01 0.08 6.71", "N 1.78 6.58 6.51", "N 4.89 0.23 6.44", "N 4.39 4.51 6.43", "N 0.09 4.65 6.43", "N 9.13 8.95 6.40", "N 2.33 2.36 6.39", "N 6.75 2.22 6.33", "N 6.87 7.07 6.32", "Zr 4.58 4.58 4.29", "Zr 6.87 6.87 4.29", "Zr 4.58 0.00 4.29", "Zr 6.87 2.29 4.29", "Zr 0.00 4.58 4.29", "Zr 2.29 6.87 4.29", "Zr 0.00 0.00 4.29", "Zr 2.29 2.29 4.29", "N 6.87 4.58 4.29", "N 0.00 6.87 4.29", "N 6.87 0.00 4.29", "N 0.00 2.29 4.29", "N 2.29 4.58 4.29", "N 4.58 6.87 4.29", "N 2.29 0.00 4.29", "N 4.58 2.29 4.29"]}, "notes_on_the_results": {"doubts": ["In r²SCAN+rVV10 the work function of the slab's held back has moved by -0.74 eV (28%), so the slab is thin for this layer."]}, "run_times": ["r²SCAN+rVV10 relaxation of the starting surface in our DFT code, with other functionals' single points (64 atoms): 1,320 s on 16 vCPUs (AMD EPYC).", "r²SCAN+rVV10 relaxations of a gas in our DFT code, with other functionals' single points, 5 runs (1 to 3 atoms): 29 to 671 s each on 8 vCPUs (AMD EPYC, Intel Xeon).", "relaxations with the treatment undone, on the learned potential PET-MAD-S (1.6): 15 s on 32 vCPUs (AMD EPYC 9755).", "r²SCAN+rVV10 relaxations of the surfaces that products leave behind, in our DFT code, with other functionals' single points, 2 runs (63 to 79 atoms): 654 to 998 s each on 32 vCPUs (Intel Xeon).", "basin hopping on the learned potentials PET-MAD-XS and PET-MAD-S (1.6), 2 runs (80 atoms): 1,503 to 2,225 s each on 16 vCPUs (AMD EPYC).", "random changes to structures, with no calculation: 7 s on 4 vCPUs (Intel Xeon).", "relaxations with a learned potential, and not DFT, 4 runs (80 atoms): 2 to 25 s each on one shared H100.", "r²SCAN+rVV10 relaxations of a coverage's candidates in our DFT code, with other functionals' single points, 2 runs (80 atoms): 1,505 to 2,298 s each on 32 vCPUs (AMD EPYC)."]}